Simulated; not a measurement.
{"formula": "Cs2TeCl6", "space_group": "Fm-3m", "property": "surface energy and band edges", "of": {"face": "(1 1 0)", "termination": "half a plane of Cl, with Cs2TeCl2 at 1.81 Å beneath it as cut"}, "method": {"name": "r²SCAN+rVV10 on a slab, with HSE06 for the band edges that are marked so", "program": "dft", "known_error": "In our tests on ten faces, ionisation energies were on average 0.4 eV off in HSE06 and 0.8 in r²SCAN, and up to 1.1 and 1.7 too low (MgO), and seven faces' affinities 0.3 and 0.4 eV off on average, and up to 0.9 and 1.2; the surface energy is untested."}, "notes": ["The band edges are the crystal's own, and leave out the face's states in the gap.", "The cut leaves half of one plane on each side, and a face that ends in a whole plane can have very different values.", "The cut breaks 15.8 Cs–Cl (3.67 Å) bonds per nm², for the two new faces together.", "The slab is bare and stoichiometric. A learned potential (PET-OMat) chose its cut and starting positions, from which r²SCAN+rVV10 relaxed it, with its middle held. A reconstruction may have been missed.", "The remaining notes are on the crystal's structure and ground state.", "The gap of a halide in r²SCAN+rVV10 is typically 25 to 35% too narrow, by our tests.", "With spin–orbit coupling a gap in r²SCAN+rVV10 is usually too narrow, so it needn't be nearer the real one than the gap without."], "values": {"surface_energy_J_per_m2": 0.2, "ionisation_energy_eV": 6.65, "electron_affinity_eV": 3.89, "ionisation_energy_hse06_eV": 6.97, "electron_affinity_hse06_eV": 3.68, "gap_at_face_eV": 2.66, "filled_surface_states_above_valence_top_eV": 0.1, "tensile_surface_stress_averaged_over_directions_N_per_m": 0.0, "outer_atoms_move_out_from_slab_middle_A": {"Cl": -0.03}}, "structure": {"cell": {"a": 10.37}, "sites": [["Cs", "8c", 0.25, 0.25, 0.25], ["Te", "4a", 0, 0, 0], ["Cl", "24e", 0.2462, 0, 0]], "relaxed_in": "r²SCAN+rVV10", "starting_structure": "a measured one from the Crystallography Open Database", "slab": {"atoms": 45, "thickness_A": 18.3, "surface_cell": {"a": 7.33, "b": 10.37, "gamma": 90.0}}}, "ground_state": {"method": "r²SCAN+rVV10", "program": "dft", "energy_above_hull_meV_per_atom": 0, "magnetic_order": "none"}, "notes_on_the_results": {"notes": ["The values leave out spin–orbit coupling, which takes the crystal's gap from 2.76 to 2.64 eV, and can move both band edges."]}, "run_times": {"this_property": ["The learned potential PET-OMat, first guess at the structure, which DFT may not use (9 atoms): 12 s on 4 vCPUs (AMD EPYC).", "The learned potential PET-OMat, screening and relaxations of candidate slabs, 3 runs (at most 128 atoms): from 62 s (1 face) to 4.0 min (7 faces) on 16 vCPUs (AMD EPYC), summing to 6.3 min.", "r²SCAN+rVV10 relaxation in a fixed cell, 6 runs (cell with vacuum): from 12 s (36 atoms, 9 k-points, 2 steps) to 38 s (72 atoms, 3 k-points, 4 steps) on 16 vCPUs (AMD EPYC), summing to 2.5 min.", "r²SCAN+rVV10 single point, 6 runs: from 8 s (9 atoms, 45 k-points) to 34 s (27 atoms, 6 k-points, cell with vacuum) on 4 vCPUs (AMD EPYC), summing to 1.9 min.", "r²SCAN+rVV10 single point, 6 runs: from 8 s (9 atoms, 99 k-points) to 43 s (72 atoms, 9 k-points, cell with vacuum) on 16 vCPUs (AMD EPYC), summing to 2.0 min.", "r²SCAN+rVV10 single point with band energies, 3 runs (cell with vacuum): from 16 s (36 atoms, 9 k-points, bands at 7 k-points) to 71 s (72 atoms, 9 k-points, bands at 15 k-points) on 16 vCPUs (AMD EPYC), summing to 1.9 min.", "r²SCAN+rVV10 single point with band energies, 2 runs (9 atoms, bands at 1 k-point): 6 s (3×3×3 k-mesh) and 7 s (4×4×4 k-mesh) on 4 vCPUs (AMD EPYC).", "HSE06 single point (9 atoms, 4×4×4 k-mesh): 9 s on 16 vCPUs (AMD EPYC).", "HSE06 single point, 3 runs (cell with vacuum): from 23 s (27 atoms, 4 k-points) to 64 s (45 atoms, 2 k-points) on 16 vCPUs (AMD EPYC), summing to 2.2 min.", "Together these used 4.2 vCPU-hours.", "These runs were for 3 cuts of its faces together."]}}